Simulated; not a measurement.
{"formula": "Na2MoO2F4·H2O", "space_group": "P2_12_12_1", "property": "Bader charges", "method": {"name": "r²SCAN+rVV10, with Bader's analysis of the density", "program": "our DFT code", "known_error": "In our tests on over 100 crystals, our DFT code's and VASP's mean charges of an element differed by 0.01 e in the median, and by about 0.3 e at most, in perchlorates, where our DFT code's match a calculation with all the electrons."}, "notes": ["Sites are numbered by element in the order of the structure's list, and are given only where an element's atoms differ by 0.05 e or more.", "A Bader charge is not an oxidation state: in a salt it's usually smaller, and in an alloy it also counts how the atoms share the space.", "Our own script averages the atoms' charges, and gives any maximum of the density on a bond between two like atoms of a non-metal or metalloid to those atoms.", "The remaining notes are on the crystal's structure and ground state.", "In a wide-gap oxide of Ti, V, Nb, Ta, Mo or W, the gap in r²SCAN+rVV10 is typically 0 to 15% below the measured edge of absorption, by our tests."], "values": {"mean_charges_e": {"Na": 0.91, "Mo": 2.92, "O": -0.99, "H": 0.62, "F": -0.75}, "charges_of_unlike_sites_e": {"O1": -0.9, "O2": -0.83, "O3": -1.24, "F1": -0.78, "F2": -0.73, "F3": -0.7, "F4": -0.81}, "mean_basin_volumes_Å3": {"Na": 7.9, "Mo": 8.8, "O": 18.0, "H": 2.1, "F": 14.5}}, "structure": {"cell": {"a": 5.312, "b": 5.703, "c": 18.575}, "sites": [["Na", "4a", 0.2346, 0.1731, 0.2495], ["Na", "4a", 0.2393, 0.7375, 0.3625], ["Mo", "4a", 0.2324, 0.2635, 0.6326], ["O", "4a", 0.0473, 0.9095, 0.875], ["O", "4a", 0.1398, 0.7174, 0.0491], ["O", "4a", 0.0982, 0.6754, 0.4781], ["H", "4a", 0.0688, 0.2365, 0.0106], ["H", "4a", 0.0842, 0.5083, 0.4867], ["F", "4a", 0.031, 0.4208, 0.3246], ["F", "4a", 0.0813, 0.4745, 0.1744], ["F", "4a", 0.1038, 0.9497, 0.6267], ["F", "4a", 0.1396, 0.2113, 0.7434]], "relaxed_in": "r²SCAN+rVV10", "starting_structure": "a measured one from the Crystallography Open Database"}, "ground_state": {"method": "r²SCAN+rVV10", "program": "our DFT code", "energy_above_hull_meV_per_atom": 2, "magnetic_order": "none"}, "notes_on_the_results": {"notes": ["The remaining notes are on the crystal's structure and ground state.", "Its volume ends 6% smaller than in the measured structure from which it began. The calculation leaves out thermal and zero-point expansion."]}, "run_times": {"this_property": ["Our DFT code, r²SCAN+rVV10 single point with Bader charges (48 atoms, 64 k-points): 45 s on 16 vCPUs (AMD EPYC)."]}}